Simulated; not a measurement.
{"formula": "Zn2P4O12·8H2O", "space_group": "P-1", "property": "relaxed structure and formation energy", "method": {"name": "r²SCAN", "program": "dft", "known_error": "On oxides and halides in our tests, it missed measured formation enthalpies by 0.07 eV per atom and volumes by 1% on average. Its competing phases and elements may have used any of our builds. Put on one zero, their energies agreed within 0.13 meV per atom in nine of ten, but about one magnetic run in fifty ended in another state."}, "notes": ["The hull is built from a list of measured and predicted phases of these elements, in the same method. Most of those were relaxed by a learned potential and then loosely by DFT, which in a few left the potential's cell as it was.", "The formation energy leaves out zero-point energy, which matters with so much hydrogen.", "A label such as Zn1 counts that element's sites, in the structure's order.", "The formation energy is relative to hcp Zn, H₂ molecules, black P (measured enthalpies usually start from red P or else from white P, which lies higher) and O₂ molecules.", "A real form can lie above another if it is made at high pressure or temperature. DFT can also misrank two forms, as r²SCAN puts rutile above anatase, and hcp Co above bcc.", "The gap in r²SCAN is typically 20 to 30% too narrow, by our tests."], "structure": {"cell": {"a": 7.066, "b": 7.121, "c": 8.619, "alpha": 101.37, "beta": 106.19, "gamma": 96.43}, "sites": [["Zn", "1a", 0, 0, 0], ["Zn", "1g", 0, 0.5, 0.5], ["H", "2i", 0.0228, 0.3553, 0.7778], ["H", "2i", 0.1685, 0.5441, 0.2601], ["H", "2i", 0.1997, 0.7724, 0.8679], ["H", "2i", 0.2527, 0.324, 1.0216], ["H", "2i", 0.2702, 0.1704, 0.8721], ["H", "2i", 0.3323, 0.8755, 0.0542], ["H", "2i", 0.4214, 0.652, 0.1802], ["H", "2i", 0.4868, 0.4789, 0.712], ["P", "2i", 0.2703, 0.1749, 0.4157], ["P", "2i", 0.34, 0.9054, 0.6302], ["O", "2i", 0.0452, 0.5605, 0.2872], ["O", "2i", 0.1679, 0.1314, 0.2351], ["O", "2i", 0.1729, 0.2227, 0.9225], ["O", "2i", 0.1975, 0.8133, 0.9826], ["O", "2i", 0.2027, 0.7487, 0.6566], ["O", "2i", 0.2429, 0.3515, 0.5275], ["O", "2i", 0.2143, 0.9851, 0.4796], ["O", "2i", 0.395, 0.5221, 0.1972], ["O", "2i", 0.4461, 0.0705, 0.7771], ["O", "2i", 0.5082, 0.1949, 0.4521]], "relaxed_in": "r²SCAN", "before_relaxation": {"source": "a measured one from the Crystallography Open Database", "space_group": "P-1", "cell": {"a": 7.108, "b": 7.137, "c": 8.61, "alpha": 100.49, "beta": 105.99, "gamma": 96.09}, "sites": [["Zn", "1a", 0, 0, 0], ["Zn", "1g", 0, 0.5, 0.5], ["H", "2i", 0.012, 0.382, 0.776], ["H", "2i", 0.144, 0.533, 0.266], ["H", "2i", 0.167, 0.761, 0.918], ["H", "2i", 0.242, 0.301, 0.99], ["H", "2i", 0.257, 0.188, 0.891], ["H", "2i", 0.314, 0.878, 0.059], ["H", "2i", 0.431, 0.613, 0.168], ["H", "2i", 0.475, 0.506, 0.748], ["P", "2i", 0.2595, 0.1643, 0.4156], ["P", "2i", 0.3488, 0.8941, 0.6309], ["O", "2i", 0.0507, 0.5575, 0.2837], ["O", "2i", 0.1536, 0.1626, 0.2371], ["O", "2i", 0.1792, 0.2165, 0.9255], ["O", "2i", 0.1986, 0.8088, 0.9894], ["O", "2i", 0.219, 0.7335, 0.6572], ["O", "2i", 0.2212, 0.3304, 0.5282], ["O", "2i", 0.2209, 0.9705, 0.4786], ["O", "2i", 0.4134, 0.5121, 0.1938], ["O", "2i", 0.4473, 0.0585, 0.7742], ["O", "2i", 0.4945, 0.1994, 0.448]]}}, "values": {"formation_energy_eV_per_atom": -1.551, "energy_above_hull_meV_per_atom": 22, "cohesive_energy_eV_per_atom": 4.19, "band_gap_eV": 5.58, "gap_is_direct": false, "least_direct_gap_eV": 5.66, "density_g_per_cm3": 2.44, "volume_Å3_per_atom": 9.57, "magnetic_order": "none", "dimensions_of_bonding": 3, "is_polar": false, "nearest_neighbours_Å": {"H–O": 0.97, "P–O": 1.47, "Zn–O": 2.01}, "neighbours": {"Zn1 and Zn2": "6 O at 2.01 to 2.21 Å [ZnO₆ octahedron, angles 87 to 93°]", "H1, H2, H3, H4, H5, H6 and H8": "1 O at 0.97 to 0.98 Å, facing 1 O at 1.76 to 1.97 Å (O–H···O 153 to 179°)", "H7": "1 O at 0.97 Å, facing 1 O at 2.01 Å (O–H···O 159°)", "P1 and P2": "4 O at 1.47 to 1.61 Å", "O1, O3 and O4": "2 H at 0.98 Å (105 to 109° apart) and 1 Zn at 2.05 to 2.21 Å", "O2, O5 and O6": "1 P at 1.47 to 1.49 Å and 1 Zn at 2.01 to 2.10 Å (P–O–Zn 130 to 164°)", "O7 and O10": "2 P at 1.60 to 1.61 Å (130 to 138° apart)", "O8": "2 H at 0.97 Å (102° apart)", "O9": "1 P at 1.49 Å"}, "lowest_mixture_of_other_formulas": [{"formula": "ZnHPO4·H2O", "space_group": "P-1", "share_of_atoms": 0.476, "formation_energy_eV_per_atom": -1.683, "structure_is_from": "the Materials Project"}, {"formula": "(H3PO4)2·H2O", "space_group": "P2_1/c", "share_of_atoms": 0.452, "formation_energy_eV_per_atom": -1.527, "structure_is_from": "the Materials Project"}, {"formula": "H2O", "space_group": "Cmc2_1", "share_of_atoms": 0.071, "formation_energy_eV_per_atom": -1.045, "structure_is_from": "the Materials Project"}], "energy_above_that_mixture_meV_per_atom": 16}, "measured": ["The calculation began from the structure of COD 1008214 (Averbuch-Pouchot, Zeitschrift für anorganische und allgemeine Chemie, 1983, doi:10.1002/zaac.19835030825)."], "notes_on_the_results": {"notes": ["DFT reaches this structure both by itself and after a learned potential has taken the relaxation's first steps. No distortion of lower symmetry was looked for, except any that an order of spins or orbitals brings, so the crystal may be unstable against one.", "Through its 6 O, Zn1 shares corners with 2 P. Through its 6 O, Zn2 shares corners with 4 P. Through its 4 O, P1 shares corners with 2 Zn and 2 P (P–O–P 130 to 138°). Through its 4 O, P2 shares corners with 1 Zn and 2 P (P–O–P 130 to 138°).", "The crystal lies 22 meV per atom above another structure of this formula, one from the Materials Project in space group P2_1/c. That structure has a formation energy of −1.572 eV per atom and 8.9 Å³ per atom, and is listed with 42 atoms in its primitive cell. On its own mesh of k-points, that structure's gap is 5.6 eV in r²SCAN. The Materials Project or the COD lists a sample in that space group.", "The relaxed crystal is itself among the listed phases, one from the Materials Project, and the Materials Project or the COD lists a sample in its space group.", "No moments survive from a start with parallel spins.", "The band gap is indirect, from the zone-boundary point k = (0.5, 0.5, −0.5) to Γ. The least direct gap lies at Γ. Here k is in the reciprocal axes of the conventional cell."]}, "run_times": {"relaxation_and_ground_state": ["The learned potential PET-MAD, first guess at the structure, which DFT may not use (42 atoms): 36 s on 4 vCPUs (AMD EPYC).", "r²SCAN single point, 2 runs (42 atoms, spin-polarised): 10 s (36 k-points) and 12 s (30 k-points) on 16 vCPUs (AMD EPYC).", "r²SCAN relaxation, 4 runs (42 atoms): from 14 s (18 k-points, 10 steps) to 28 s (36 k-points, 10 steps) on 16 vCPUs (AMD EPYC), summing to 81 s.", "r²SCAN single point with band energies, 2 runs (42 atoms, 36 k-points): 13 s (bands at 37 k-points) and 19 s (bands at 105 k-points) on 16 vCPUs (AMD EPYC).", "Together these used 38 vCPU-minutes."]}}